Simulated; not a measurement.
{"formula": "Na2Y3AgSe6", "space_group": "C2/m", "property": "orbital make-up of the electronic states", "method": {"name": "r²SCAN+rVV10, with Löwdin's projections of the states", "program": "our DFT code", "known_error": "In our tests on 61 crystals, our DFT code and VASP agreed within 0.05 eV on a centre and 1 point on a share nine times in ten, but another choice of orbitals often changes a share by 10 to 60% of itself, and typically moves a centre by 0.1 eV, or by 0.3 for an early metal's d and 0.7 for a metal's p."}, "notes": ["Our DFT code projects the states on free atoms' orbitals, made orthogonal by Löwdin's method, and our own script averages over energy, so counts and shares are approximate.", "A shell's centre is the mean energy of the middle 80% of its filled states, over all its element's atoms, and its marks are the means around their 10% and 90% points. Its count includes its share of the bonds, so a formally empty shell has one too.", "Energies are from the valence-band top, and states are counted down to −12 eV, or −17 for Y 4d and Se 4p. A shell may have gaps between its marks, so its centre is a mean and needn't be a level. Weight in a distant band can pull a mark far out, and the centre too.", "The shares of the highest filled and the lowest empty state are means over any states that are degenerate with them. Those within 0.3 eV can differ, since a flatter band nearby can outweigh that state.", "The rest of the states lies in shells that aren't named, such as most elements' outer s, or in no orbital, as between the atoms. Most metals' empty p shells aren't projected on, so their neighbours' counts and shares take in part of that weight.", "The d shell of Y is wide enough to take in part of the neighbours' states, so its weight in the filled states can be too high.", "These states are calculated without spin–orbit coupling, which would split Se 4p.", "The remaining notes are on the crystal's structure and ground state.", "r²SCAN+rVV10 puts Cu's and Ag's filled d levels too high, so such a compound's gap is typically 0.6 to 1.1 eV too narrow, and can close."], "values": {"filled_shells": {"Ag 4d": {"electrons_per_atom": 9.9, "centre_eV": -2.72, "lower_mark_eV": -3.5, "upper_mark_eV": -1.1}, "Y 4d": {"electrons_per_atom": 1.8, "centre_eV": null, "lower_mark_eV": null, "upper_mark_eV": -1.1}, "Se 4p": {"electrons_per_atom": 4.9, "centre_eV": -1.98, "lower_mark_eV": -3.4, "upper_mark_eV": -0.6}}, "shares_within_0.3_eV_of_the_valence_band_top_percent": {"Se 4p": 77, "Ag 4d": 16, "Y 4d": 4, "the rest": 3}, "shares_within_0.3_eV_of_the_conduction_band_bottom_percent": {"Y 4d": 80, "Se 4p": 9, "Ag 4d": 1, "the rest": 11}, "shares_of_the_highest_filled_state_percent": {"Se 4p": 81, "Ag 4d": 15, "Y 4d": 1, "the rest": 2}, "shares_of_the_lowest_empty_state_percent": {"Y 4d": 81, "Se 4p": 7, "Ag 4d": 1, "the rest": 10}}, "structure": {"cell": {"a": 7.117, "b": 12.335, "c": 7.138, "beta": 109.44}, "sites": [["Na", "4g", 0, 0.333, 0], ["Ag", "2a", 0, 0, 0], ["Y", "2d", 0, 0.5, 0.5], ["Y", "4h", 0, 0.1663, 0.5], ["Se", "4i", 0.2443, 0, 0.738], ["Se", "8j", 0.2468, 0.3342, 0.7378]], "relaxed_in": "r²SCAN+rVV10", "starting_structure": "a calculated one from the Alexandria database"}, "ground_state": {"method": "r²SCAN+rVV10", "program": "our DFT code", "energy_above_hull_meV_per_atom": 17, "magnetic_order": "none"}, "notes_on_the_results": {"notes": ["Part of Y 4d lies far down, among the s bands, which pull its lower mark down to −10.8 eV, and can pull its centre too, which comes out at −3.02 eV, so neither is given as a value."]}, "run_times": {"this_property": ["Our DFT code, r²SCAN+rVV10 single point with density of states (12 atoms, 100 k-points, 900-point k-mesh for the density of states): 39 s on 16 vCPUs (Intel Xeon)."]}}